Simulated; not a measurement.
{"formula": "CaCu3Ga2", "space_group": "P6/mmm", "property": "optical response and colour of a metal", "method": {"name": "r²SCAN", "program": "dft", "known_error": "In our tests on 21 metals, its reflectance near 633 nm missed the measured one by 4 percentage points in the median, but by 19 to 28 in copper, TiN and AuAl₂, and in an earlier test by 38 in VN."}, "notes": ["The spectrum is that of independent particles, without local fields or spin–orbit coupling. The free electrons' damping isn't calculated, but taken as 0.1 eV. The transitions between bands are smeared by 0.1 eV, and their lifetimes, which would smooth peaks and dips, are left out.", "A reflectance is a flat surface's at normal incidence, and the colour is that of its mirror reflection in daylight. They and ε are means over polarisations. The film is free-standing and has that mean ε, and the sunlight is AM1.5G. The sphere is far smaller than the wavelength, and a value for a range is a mean over photon energy. The dip is the lowest clear local minimum from 390 to 750 nm, and its place is only rough.", "r²SCAN puts the filled d bands of Cu too high, so any transitions from them begin too low, in a true metal by some tenths of an eV.", "The lowest plasmon is taken as the first energy at which ε₁ rises through zero with an ε₂ under 2, or under 5 if that zero is sharp. The strongest peak of energy loss can lie far higher. Over 8 eV ε₁ often grazes zero, so the plasmon can be many eV wide, and another zero could have counted. Its energy hasn't been tested against measurement."], "values": {"unscreened_plasma_energy_of_free_electrons_eV": 5.73, "least_unscreened_plasma_energy_over_polarisations_eV": 5.03, "polarisation_of_plasmon_and_onset": "along c", "lowest_plasmon_eV": 13.54, "interband_onset_eV": null, "reflectance_percent": {"450 nm": 56, "550 nm": 55, "633 nm": 57, "650 nm": 58}, "permittivity_at_633_nm": {"ε1": -5.3, "ε2": 13}, "dip_in_reflectance": {"wavelength_nm": 480, "reflectance_percent": 53}, "interband_ε2": {"0.5 eV": 75, "0.75 eV": 51, "1 eV": 39, "1.25 eV": 18, "1.5 eV": 12, "2 eV": 13, "3 eV": 8.9, "5 eV": 6.7}, "plasmonic_quality_−ε1/ε2_at_633_nm": 0.4, "colour_CIELAB": {"L*": 79, "a*": 2, "b*": 0, "C*": 2}, "sunlight_absorbed_by_an_opaque_piece_percent": 31, "daylight_through_a_10_nm_film_percent": 31, "width_of_hyperbolic_range_eV": 0.0, "absorption_of_a_small_sphere_in_water_um2_per_um3": {"400 to 700 nm": 21, "700 to 1350 nm": 4.7}, "mean_interband_ε2_from_800_to_2500_nm": 37}, "structure": {"cell": {"a": 5.261, "c": 3.985}, "sites": [["Ca", "1a", 0, 0, 0], ["Cu", "3g", 0.5, 0, 0.5], ["Ga", "2c", "1/3", "2/3", 0]], "relaxed_in": "r²SCAN", "starting_structure": "a calculated one from the Alexandria database"}, "ground_state": {"method": "r²SCAN", "program": "dft", "energy_above_hull_meV_per_atom": 16, "magnetic_order": "none"}, "notes_on_the_results": {"notes": ["The free electrons' plasma energy is 5.73 eV (5.0 across c and 6.9 along c). The plasmon is given for light polarised along c, where the crystal conducts best. With the transitions between bands, the lowest plasmon lies at 13.54 eV, where that polarisation's ε₁ rises through zero and ε₂, with the free electrons' part, is 0.64.", "Up to 8 eV, the mean ε₂ of the transitions between bands has local peaks of 14 at 2.1 eV and 8.7 at 4.3 eV. For light polarised along c, the ε₂ of the transitions between bands is already over 1 at 0.3 eV, the lowest energy that is looked at, so no onset is given. A clear window, in which it stays under 1 just above the plasmon, is looked for only where the plasmon lies under 5 eV.", "Between 0.5 and 5 eV, a small sphere of it in water absorbs with its most prominent peak at 3.48 eV, where its cross-section for each volume is 70 μm² per μm³ and ε is −3.4 + 3.7i for the polarisation that absorbs most. The sphere's plasmon needs ε₁ near −3.5 and a small ε₂.", "From 3.84 eV to 4.28 eV, ε₁ is negative for one polarisation and positive for another. But to count as hyperbolic it has to be larger in size than ε₂ in both, and no such range is 0.05 eV wide. Within that stretch it comes nearest at 4.16 eV, where ε is 0.95 + 7.9i across c and −0.96 + 7.4i along c."]}, "run_times": {"this_property": ["r²SCAN single point with independent-particle optics (6 atoms, 704 k-points, 35 empty bands, k·p interpolation between the k-points): 14 min on 4 vCPUs (AMD EPYC)."]}}